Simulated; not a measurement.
{"material": "Cu(111) on BaO-ended BaTiO₃(001) (cubic perovskite structure)", "family": "metal films on oxides and halides", "design": {"metal": "Cu(111)", "substrate": "BaTiO3(001):BaO"}, "interface": "Cu(111) on BaO-ended BaTiO₃(001) (cubic perovskite structure)", "metal_structure": "fcc", "model": "A clean film on a clean face, at 0 K. It is strained to a common cell with at least six of its atoms to a layer, and never to a smaller one or a multiple of that, even where the two lattices match, so it usually meets the face at many different sites. The work of adhesion is the work to part them, or twice the metal's surface energy if that is less. The contact angle follows from it by the Young–Dupré equation.", "method": "r²SCAN+rVV10 with PAW, in the DFT code. The learned potential PET-MAD searched for the face's reconstruction and the film's placing, and DFT relaxed the lowest that it found, with the ceramic's lower half held and the film's outer layers rigid. There is no dipole correction. Each material's crystal, the ceramic's surface energy and the metal's were calculated once beforehand, and aren't among this design's timed runs. The crystals are from the DFT code, and a surface energy whose method isn't given above is from the DFT code.", "check_against_measurements": {"summary": "The work of adhesion was compared with published wetting, mostly read at second hand (Harding 1970, Ogino 1973, Li 1992, Gladkikh 2015, and others). Nearly all is of liquid drops, whose works were divided by 0.78, the median ratio of the liquids' measured tensions to the calculated surface energies. On 46 pairs, changes were 0.73 J/m² off, against 0.84 for predicting none, but changes of substrate alone were no better than predicting none, and Fe, Co and Ni on silica came out about 1 J/m² too low. So the least change is supported only for a change of metal. A single contact angle, fitted to all pairs, does better, at 0.60. Pairs that reacted in the laboratory were left out, though some are allowed here, such as Ti on MgO. The angle was not scored, and the height and the barrier are unchecked. Three pairs that were found later, on Y₂O₃ and BaTiO₃, were missed by 0.4 to 0.6 J/m², and leave those figures nearly as they are. Only 16 of the listed crystals were compared, so the rest are unchecked, as are films of Sb, Bi and compounds.", "properties": {"work of adhesion": {"bar": "missed, with an error in a change of 0.73 J/m² where at most 0.45 was allowed, and 73% of signs right where 80% were needed", "least_change_taken_as_resolved": "0.8 J/m²"}}, "failed": {"a work of adhesion's change between two substrates": "an error in a change of 0.68 J/m², against a bar of 0.45 and 0.60 for predicting no change"}}, "warnings": ["There is no Hubbard U, and no spin unless the metal is a magnet, so electrons that pass to the oxide's cations are poorly described."], "work_of_adhesion_J_per_m2": 0.62, "work_to_part_J_per_m2": 0.62, "work_to_part_before_sides_relax_J_per_m2": 0.67, "work_to_part_by_PET_MAD_J_per_m2": 0.45, "given_back_as_sides_relax_J_per_m2": {"film": 0.01, "ceramic": 0.04}, "contact_angle_degrees": 132, "metal_surface_energy_J_per_m2": 1.85, "ceramic_surface_energy_mean_of_both_faces_J_per_m2": 1.28, "first_layer_above_highest_ceramic_atom_angstrom": 3.27, "first_layer_to_nearest_ceramic_atom": {"Cu–Ba": {"least_angstrom": 3.34, "mean_angstrom": 3.66, "film_atoms": 15, "film_atoms_near_the_least": 10, "near_means_within_angstrom": 0.35}, "Cu–O": {"least_angstrom": 3.16, "mean_angstrom": 3.65, "film_atoms": 15, "film_atoms_near_the_least": 3, "near_means_within_angstrom": 0.35}, "Cu–Ti": {"least_angstrom": 5.03, "mean_angstrom": 5.4, "film_atoms": 15, "film_atoms_near_the_least": 7, "near_means_within_angstrom": 0.35}}, "in_the_top_angstrom_of_a_cell_of_the_bare_face": "1 O and 1 Ba", "area_angstrom2": 79.3, "film_principal_strains": [0.0003, -0.0375], "angle_as_laid_between_film_shortest_in_plane_bond_and_face_shortest_repeat_degrees": 12.5, "k_mesh": [3, 3, 1], "electron_barrier_with_HSE06_edges_eV": 2.35, "ceramic_HSE06_gap_on_its_mesh_eV": 3.24, "barrier_range_over_the_middle_atoms_eV": 0.17, "barrier_definition": "The bulk's HSE06 conduction edge, lined up on the electrostatic potential at the slab's middle atoms, less the slab's r²SCAN+rVV10 Fermi level. The range is the span of those atoms' line-ups. That span is between single sites of a thin, relaxed slab, and isn't the mean's error. In 173 test designs the innermost atoms alone moved the mean by at most about 0.25 eV.", "structure_relaxed_by_PET_MAD": {"cell_angstrom": [[3.982, 7.965, 0.0], [-7.965, 3.982, 0.0], [0.0, 0.0, 30.587]], "elements": ["Ba", "Ba", "Ba", "Ba", "Ba", "O", "O", "O", "O", "O", "Ti", "Ti", "Ti", "Ti", "Ti", "O", "O", "O", "O", "O", "O", "O", "O", "O", "O", "Ba", "Ba", "Ba", "Ba", "Ba", "O", "O", "O", "O", "O", "Ti", "Ti", "Ti", "Ti", "Ti", "O", "O", "O", "O", "O", "O", "O", "O", "O", "O", "Ba", "Ba", "Ba", "Ba", "Ba", "O", "O", "O", "O", "O", "Ti", "Ti", "Ti", "Ti", "Ti", "O", "O", "O", "O", "O", "O", "O", "O", "O", "O", "Cu", "Cu", "Cu", "Cu", "Cu", "Cu", "Cu", "Cu", "Cu", "Cu", "Cu", "Cu", "Cu", "Cu", "Cu", "Cu", "Cu", "Cu", "Cu", "Cu", "Cu", "Cu", "Cu", "Cu", "Cu", "Cu", "Cu", "Cu", "Cu", "Cu", "Cu", "Cu", "Cu", "Cu", "Cu", "Cu", "Cu", "Cu", "Cu", "Cu", "Cu", "Cu", "Cu", "Cu", "Cu", "Cu", "Cu", "Cu", "Cu", "Cu", "Cu", "Cu", "Cu", "Cu", "Cu", "Cu", "Cu", "Cu", "Cu", "Cu"], "positions_angstrom": [[-4.005, 3.951, 15.548], [-4.009, 7.933, 15.513], [-4.012, 11.913, 15.548], [-0.02, 3.954, 15.523], [-0.033, 7.925, 15.524], [-1.978, 2.003, 15.455], [-1.981, 5.984, 15.441], [-1.985, 9.976, 15.449], [-5.956, 5.979, 15.446], [2.003, 5.986, 15.443], [-2.039, 1.939, 13.616], [-2.041, 5.917, 13.605], [-2.04, 9.909, 13.612], [-6.022, 5.915, 13.61], [1.944, 5.924, 13.606], [-3.958, 2.002, 13.546], [-3.958, 5.981, 13.535], [-3.959, 9.968, 13.539], [0.024, 2.001, 13.544], [0.024, 5.984, 13.537], [-1.979, 4.003, 13.542], [-1.982, 7.99, 13.543], [-5.962, 4.004, 13.538], [2.003, 4.005, 13.54], [2.002, 7.99, 13.542], [-3.99, 3.971, 11.508], [-3.989, 7.955, 11.508], [-0.008, -0.009, 11.509], [-0.007, 3.971, 11.508], [-0.008, 7.956, 11.51], [-1.987, 1.995, 11.448], [-1.986, 5.977, 11.448], [-1.986, 9.96, 11.447], [-5.97, 5.978, 11.448], [1.996, 5.979, 11.448], [-1.991, 1.991, 9.522], [-1.991, 5.974, 9.522], [-1.991, 9.956, 9.522], [-5.974, 5.974, 9.522], [1.991, 5.974, 9.522], [-3.982, 1.991, 9.522], [-3.982, 5.974, 9.522], [-3.982, 9.956, 9.522], [-0.0, 1.991, 9.522], [-0.0, 5.974, 9.522], [-1.991, 3.982, 9.522], [-1.991, 7.965, 9.522], [-5.974, 3.982, 9.522], [1.991, 3.982, 9.522], [1.991, 7.965, 9.522], [-3.973, 3.991, 7.445], [-3.973, 7.974, 7.445], [-7.955, 3.991, 7.445], [0.009, 3.991, 7.445], [0.009, 7.974, 7.445], [-2.004, 1.978, 7.501], [-2.004, 5.961, 7.501], [-2.004, 9.943, 7.501], [-5.986, 5.961, 7.501], [1.979, 5.961, 7.501], [-1.915, 2.065, 5.63], [-1.915, 6.048, 5.63], [-1.915, 10.03, 5.63], [-5.898, 6.048, 5.63], [2.067, 6.048, 5.63], [-0.102, 9.892, 5.5], [-4.084, 5.91, 5.5], [-4.084, 9.892, 5.5], [-0.102, 1.928, 5.5], [-0.102, 5.91, 5.5], [-2.054, 3.88, 5.5], [-2.054, 7.863, 5.5], [-6.037, 3.88, 5.5], [1.928, 3.88, 5.5], [1.928, 7.863, 5.5], [0.138, 11.466, 18.92], [-0.39, 9.078, 18.882], [3.06, 14.647, 18.862], [2.52, 12.261, 18.872], [-1.725, 13.053, 18.825], [-2.253, 10.668, 18.816], [-2.778, 8.275, 18.874], [0.662, 13.854, 18.83], [-3.583, 14.647, 18.875], [-4.111, 12.26, 18.922], [-4.637, 9.868, 18.831], [-1.198, 15.448, 18.874], [1.994, 9.87, 18.77], [-6.495, 11.464, 18.867], [-3.053, 17.042, 18.865], [1.13, 12.479, 20.966], [0.605, 10.081, 20.951], [0.064, 7.69, 20.956], [3.517, 13.268, 20.954], [-0.732, 14.06, 20.939], [-1.273, 11.673, 20.948], [-1.793, 9.289, 20.953], [1.657, 14.86, 20.948], [-2.591, 15.66, 20.957], [-3.115, 13.272, 20.964], [-3.651, 10.871, 20.948], [-0.201, 16.453, 20.953], [-4.987, 14.854, 20.937], [-5.515, 12.476, 20.955], [-6.037, 10.082, 20.949], [2.119, 13.479, 23.031], [1.588, 11.09, 23.031], [1.057, 8.7, 23.031], [0.526, 6.311, 23.031], [0.261, 15.072, 23.031], [-0.27, 12.683, 23.031], [-0.801, 10.293, 23.031], [-1.332, 7.904, 23.031], [-1.598, 16.665, 23.031], [-2.129, 14.276, 23.031], [-2.66, 11.886, 23.031], [-3.191, 9.497, 23.031], [-3.987, 15.869, 23.031], [-4.518, 13.479, 23.031], [-5.049, 11.09, 23.031], [0.172, 11.355, 25.087], [-0.359, 8.966, 25.087], [3.093, 14.541, 25.087], [2.562, 12.152, 25.087], [-1.686, 12.948, 25.087], [-2.217, 10.559, 25.087], [-2.748, 8.169, 25.087], [0.703, 13.745, 25.087], [-3.545, 14.541, 25.087], [-4.076, 12.152, 25.087], [-4.607, 9.762, 25.087], [-1.155, 15.338, 25.087], [2.031, 9.762, 25.087], [-6.465, 11.355, 25.087], [-3.014, 16.931, 25.087]]}, "structure_relaxed_by_DFT": {"cell_angstrom": [[3.982, 7.965, 0.0], [-7.965, 3.982, 0.0], [0.0, 0.0, 30.587]], "elements": ["Ba", "Ba", "Ba", "Ba", "Ba", "O", "O", "O", "O", "O", "Ti", "Ti", "Ti", "Ti", "Ti", "O", "O", "O", "O", "O", "O", "O", "O", "O", "O", "Ba", "Ba", "Ba", "Ba", "Ba", "O", "O", "O", "O", "O", "Ti", "Ti", "Ti", "Ti", "Ti", "O", "O", "O", "O", "O", "O", "O", "O", "O", "O", "Ba", "Ba", "Ba", "Ba", "Ba", "O", "O", "O", "O", "O", "Ti", "Ti", "Ti", "Ti", "Ti", "O", "O", "O", "O", "O", "O", "O", "O", "O", "O", "Cu", "Cu", "Cu", "Cu", "Cu", "Cu", "Cu", "Cu", "Cu", "Cu", "Cu", "Cu", "Cu", "Cu", "Cu", "Cu", "Cu", "Cu", "Cu", "Cu", "Cu", "Cu", "Cu", "Cu", "Cu", "Cu", "Cu", "Cu", "Cu", "Cu", "Cu", "Cu", "Cu", "Cu", "Cu", "Cu", "Cu", "Cu", "Cu", "Cu", "Cu", "Cu", "Cu", "Cu", "Cu", "Cu", "Cu", "Cu", "Cu", "Cu", "Cu", "Cu", "Cu", "Cu", "Cu", "Cu", "Cu", "Cu", "Cu", "Cu"], "positions_angstrom": [[-3.991, 3.966, 15.443], [-3.992, 7.951, 15.441], [-3.994, 11.936, 15.444], [-0.01, 3.968, 15.44], [-0.012, 7.952, 15.44], [-1.983, 1.997, 15.437], [-1.985, 5.981, 15.424], [-1.987, 9.97, 15.428], [-5.964, 5.976, 15.425], [2.0, 5.982, 15.424], [-2.015, 1.961, 13.563], [-2.015, 5.943, 13.562], [-2.017, 9.928, 13.562], [-5.996, 5.942, 13.562], [1.967, 5.943, 13.562], [-3.966, 2.0, 13.516], [-3.967, 5.981, 13.51], [-3.967, 9.965, 13.511], [0.014, 1.999, 13.515], [0.015, 5.982, 13.512], [-1.982, 3.998, 13.514], [-1.984, 7.983, 13.514], [-5.965, 3.999, 13.509], [2.0, 3.998, 13.513], [1.999, 7.983, 13.513], [-3.985, 3.978, 11.484], [-3.986, 7.96, 11.484], [-0.003, -0.004, 11.484], [-0.003, 3.978, 11.484], [-0.004, 7.96, 11.485], [-1.989, 1.994, 11.454], [-1.988, 5.976, 11.45], [-1.988, 9.959, 11.451], [-5.972, 5.976, 11.45], [1.994, 5.977, 11.45], [-1.991, 1.991, 9.522], [-1.991, 5.974, 9.522], [-1.991, 9.956, 9.522], [-5.974, 5.974, 9.522], [1.991, 5.974, 9.522], [-3.982, 1.991, 9.522], [-3.982, 5.974, 9.522], [-3.982, 9.956, 9.522], [0.0, 1.991, 9.522], [0.0, 5.974, 9.522], [-1.991, 3.982, 9.522], [-1.991, 7.965, 9.522], [-5.974, 3.982, 9.522], [1.991, 3.982, 9.522], [1.991, 7.965, 9.522], [-3.973, 3.991, 7.445], [-3.973, 7.974, 7.445], [-7.955, 3.991, 7.445], [0.009, 3.991, 7.445], [0.009, 7.974, 7.445], [-2.004, 1.978, 7.501], [-2.004, 5.961, 7.501], [-2.004, 9.943, 7.501], [-5.986, 5.961, 7.501], [1.979, 5.961, 7.501], [-1.915, 2.065, 5.63], [-1.915, 6.048, 5.63], [-1.915, 10.03, 5.63], [-5.898, 6.048, 5.63], [2.067, 6.048, 5.63], [-0.102, 9.892, 5.5], [-4.084, 5.91, 5.5], [-4.084, 9.892, 5.5], [-0.102, 1.928, 5.5], [-0.102, 5.91, 5.5], [-2.054, 3.88, 5.5], [-2.054, 7.863, 5.5], [-6.037, 3.88, 5.5], [1.928, 3.88, 5.5], [1.928, 7.863, 5.5], [0.143, 11.453, 18.768], [-0.388, 9.062, 18.744], [3.06, 14.636, 18.718], [2.528, 12.248, 18.735], [-1.72, 13.047, 18.675], [-2.246, 10.65, 18.655], [-2.781, 8.266, 18.747], [0.675, 13.841, 18.71], [-3.574, 14.637, 18.736], [-4.105, 12.249, 18.772], [-4.639, 9.859, 18.712], [-1.187, 15.435, 18.743], [2.0, 9.859, 18.596], [-6.496, 11.452, 18.727], [-3.044, 17.028, 18.726], [1.13, 12.478, 20.806], [0.608, 10.082, 20.788], [0.064, 7.691, 20.798], [3.516, 13.268, 20.797], [-0.733, 14.059, 20.787], [-1.271, 11.673, 20.783], [-1.792, 9.292, 20.795], [1.658, 14.861, 20.796], [-2.591, 15.66, 20.802], [-3.113, 13.273, 20.801], [-3.646, 10.874, 20.789], [-0.202, 16.456, 20.802], [-4.988, 14.852, 20.778], [-5.515, 12.478, 20.788], [-6.039, 10.085, 20.796], [2.118, 13.483, 22.868], [1.587, 11.094, 22.868], [1.056, 8.704, 22.868], [0.525, 6.315, 22.868], [0.26, 15.076, 22.868], [-0.272, 12.687, 22.868], [-0.802, 10.297, 22.868], [-1.334, 7.908, 22.868], [-1.599, 16.669, 22.868], [-2.13, 14.28, 22.868], [-2.661, 11.89, 22.868], [-3.192, 9.501, 22.868], [-3.988, 15.873, 22.868], [-4.519, 13.483, 22.868], [-5.05, 11.094, 22.868], [0.171, 11.359, 24.924], [-0.36, 8.97, 24.924], [3.091, 14.545, 24.924], [2.56, 12.156, 24.924], [-1.688, 12.952, 24.924], [-2.218, 10.563, 24.924], [-2.75, 8.173, 24.924], [0.702, 13.749, 24.924], [-3.546, 14.545, 24.924], [-4.077, 12.156, 24.924], [-4.608, 9.766, 24.924], [-1.156, 15.342, 24.924], [2.029, 9.766, 24.924], [-6.466, 11.359, 24.924], [-3.015, 16.935, 24.924]]}, "run_times": ["search of a film's placings with PET-MAD (135 atoms): 145 s on 16 vCPUs (AMD EPYC).", "r²SCAN+rVV10 relaxation of a slab, 5 runs (60 to 135 atoms): 46 to 399 s each on 16 vCPUs (AMD EPYC).", "r²SCAN+rVV10 relaxation of a joined cell (135 atoms): 558 s on 16 vCPUs (AMD EPYC).", "r²SCAN+rVV10 relaxation of a bare slab, 2 runs (75 atoms): 82 to 126 s each on 16 vCPUs (AMD EPYC).", "r²SCAN+rVV10 relaxation of a bare film in the DFT code, 2 runs (60 atoms): 146 to 300 s each on 16 vCPUs (AMD EPYC, Intel Xeon).", "r²SCAN+rVV10 single point of a crystal (5 atoms): 4 s on 16 vCPUs (Intel Xeon).", "HSE06 single point of a crystal (5 atoms): 20 s on 16 vCPUs (Intel Xeon).", "r²SCAN+rVV10 single point of a joined cell (135 atoms): 141 s on 16 vCPUs (AMD EPYC)."]}